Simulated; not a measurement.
{"formula": "CaCl2·2H2O", "space_group": "Pbcn", "property": "refractive index and optical absorption", "method": {"name": "r²SCAN+rVV10 by independent particles, moved to HSE06's gap, without excitons, local fields, phonons or spin–orbit coupling", "program": "dft", "known_error": "In our tests on 54 crystals with direct gaps over 1.2 eV, it missed the refractive index measured below the gap by 3% on average, while Abbe numbers were about a quarter too high, and absorption near the edge was often only half the measured."}, "notes": ["Local fields would lower the index and the absorption most for light polarised perpendicular to its layers. In our tests on four layered semiconductors, that index less the one within the layers was 0.2 to 0.6 too high, so a large birefringence may be half the real one, and a small one many times too small or of the wrong sign.", "The onsets share the error of HSE06's gap. In our tests on 19 crystals other than halides to which it gave over 6 eV, HSE06 missed the measured gap, mostly an edge of absorption, by 0.65 eV on average, and was usually too narrow.", "The remaining notes are on the crystal's structure and ground state.", "A real form can lie above another if it is made at high pressure or temperature. DFT can also misrank two forms, as r²SCAN puts rutile above anatase, and hcp Co above bcc.", "The gap in r²SCAN+rVV10 is typically 20 to 30% too narrow, by our tests."], "caution": "The crystal's structure or ground state is in some doubt; see the notes after the results.", "structure": {"cell": {"a": 5.85, "b": 7.326, "c": 11.829}, "sites": [["Ca", "4c", 0, 0.2389, 0.25], ["O", "8d", 0.2258, 0.2809, 0.611], ["H", "8d", 0.0795, 0.2172, 0.6123], ["H", "8d", 0.2305, 0.3492, 0.5404], ["Cl", "8d", 0.218, 0.0337, 0.8693]], "relaxed_in": "r²SCAN+rVV10", "starting_structure": "a calculated one from the Alexandria database"}, "values": {"refractive_index_at_long_wavelengths": 1.59, "electronic_permittivity": 2.53, "refractive_index_at_589_nm": 1.61, "refractive_index_at_589_nm_by_polarisation": {"along a": 1.6, "along b": 1.6, "along c": 1.61}, "birefringence_at_long_wavelengths": 0.004, "birefringence_at_589_nm": 0.004, "abbe_number": 54, "onset_of_direct_absorption_at_1_per_μm_eV": 7.03, "onset_above_band_gap_eV": 0.15, "onset_of_direct_absorption_at_10_per_μm_eV": 7.88, "direct_absorption_at_589_nm_per_μm": 0, "efficiency_of_an_ideal_solar_cell_0.5_μm_thick_by_direct_absorption_percent": 0.0}, "ground_state": {"method": "r²SCAN+rVV10", "program": "dft", "energy_above_hull_meV_per_atom": 18, "magnetic_order": "none"}, "notes_on_the_results": {"notes": ["Every transition is moved up by 0.88 eV, which makes the least direct gap 6.89 eV, as in HSE06. That is also its band gap, to within 0.02 eV.", "The transition across r²SCAN+rVV10's least direct gap, at Γ, is allowed: its Kane energy 2|p|²/m is 1.78 eV, as a mean over polarisations (0.00 along a, 4.5 along b and 0.86 along c). That is summed over the 2 transitions within about 0.03 eV of the lowest.", "Some polarisation reaches 1 per μm at 6.93 eV, and at 7.19 eV all of them do, a spread of 0.26 eV. By axis, it is first reached at 7.17 eV along a, 6.93 eV along b and 7.19 eV along c.", "Up to 14 eV, the mean ε₂, smoothed by 0.1 eV, has peaks of 3.9 at 9.0 eV and 2.8 at 13.6 eV.", "The remaining notes are on the crystal's structure and ground state.", "The crystal's relaxation moved far from the starting structure.", "The crystal lies 18 meV per atom above another structure of this formula, one built by analogy with a form of SrO₂H₄Cl₂, in space group C2/c."]}, "run_times": {"this_property": ["HSE06 single point with band energies (36 atoms, 18 k-points, bands at 7 k-points): 18 s on 16 vCPUs (AMD EPYC).", "r²SCAN+rVV10 single point with independent-particle optics (36 atoms, 36 k-points, 18-point k-mesh for the optics, 216 bands, k·p interpolation between the k-points): 46 s on 16 vCPUs (Intel Xeon).", "r²SCAN+rVV10 single point with independent-particle optics (36 atoms, 36 k-points, 1 k-point for the optics, 94 empty bands): 19 s on 16 vCPUs (Intel Xeon).", "Together these used 22 vCPU-minutes."]}}